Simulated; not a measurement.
{"film": "amorphous In–Ga–Zn oxide (In:Ga:Zn = 2:1:1)", "defect": "an oxygen vacancy", "method": "Plane-wave PAW DFT in VASP 6.6.1, with the potentials In_d, Ga_d_GW, Zn, O and H, at 450 eV, in a periodic amorphous cell of about 72 metal atoms, made self-consistent at the one k-point (¼, ¼, ¼). Each run begins with a rough one in PBEsol, which in a charged cell gives a BRMIX warning, as it starts from neutral atoms. Every run is a single point at a structure that r²SCAN relaxed in our DFT code, in a cell that a learned potential had quenched. A defect's structure is a minimum from a search about one site. It needn't be the lowest there, nor its charge the stable one. The cell has one defect for about 100 O, and a uniform background cancels any charge. Its O are matched to the perfect film's by the least movement, which also names any vacant site, and a distance from the defect is from the nearest of that site and its H. The O K edge is the absorption of X-rays by one O's 1s electron, in the dipole approximation, as the mean of three polarisations. The cell is made self-consistent, without spin, with a whole 1s electron or half of one taken from that O and from the cell, in the meta-GGA r²SCAN or LAK. With that density held, the empty levels are found at four special k-points. A line's energy is its level, plus the cost in total energy of the whole hole in the same functional, plus one constant for each method, which puts crystalline ZnO's highest peak at 537.6 eV, the median of seven published spectra, which span 1.1 eV. Lines are Gaussians, 1 eV wide at half height, and there are no vibrations or excitations of a second electron. Everything is for 528 to 548 eV. The edge is where the cross-section first reaches 0.25 Mb, the mean energy is weighted by it, and a peak is a maximum that stands out by 3% of the highest. An initial-state shift is the depth of r²SCAN's 1s level with no hole, less the mean in the perfect cell. For that, the levels of the half of the atoms that lie furthest from the defect are aligned with the perfect cell's. The O is the hydroxyl's, or at a vacancy the one within 4 Å whose level the vacancy changes most, up or down. It's compared with the O at the same site of the perfect film. A film's spectrum would be the mean over all its O. The initial-state shifts aren't corrected for the charged defect's periodic images or background. In, Ga and Zn count as bonded to O within 2.65, 2.35 and 2.5 Å, and to H within 2.45, 2.2 and 2.25, and H to O within 1.3.", "film's_making": "The film is modelled by 8 cubic, periodic and stoichiometric cells of 171 atoms, with no surface and no hydrogen of their own. A learned potential cooled each from a melt, at 10 K/ps from 1,900 to 700 K, at no pressure. r²SCAN relaxed the cells to zero pressure, though a cube keeps a shear stress of about 1 GPa, and aged them: it put a vacancy (neutral, and +2) or a proton at each O, or a hydride beside each metal atom, relaxed, undid that and relaxed again, and kept any form that was over 0.04 eV lower with no O–O or metal–metal bond. A wider search can still find lower ones. A sputtered or ALD film isn't made so, and its structure may differ.", "known_errors": "At three sites in r²SCAN with a whole hole, a 3×3×3 mesh in place of the four k-points changed the cross-section by 1% on average, and moved the edge and peaks by at most 0.1 eV, though a faint peak can come or go. No larger cell was tried, and no second code has repeated a spectrum.", "lab_check": "Six measured peaks of crystalline β-Ga₂O₃, In₂O₃ and Mg(OH)₂ were compared with our nearest ones. On the scale that we had fixed beforehand, from the highest peaks of ZnO and MgO, r²SCAN's with a whole hole were 1.0 eV off on average, or 30% of the peaks' spacing, which misses our bar of 15%. That matched different peaks of MgO, so after seeing the spectra we set the scale here on ZnO alone. On it the miss is 0.5 eV (15%) with a whole hole in either functional, which is no fresh test. Half a hole does as well on the oxides, but gives no separate first peak in the hydroxide. The heights weren't checked, and we found no measured spectrum of a film like these or of a defect.", "series": "O K edges: oxygen vacancies in amorphous In–Ga–Zn oxide (In:Ga:Zn = 2:1:1)", "cell": {"name": "cell 8, site 120", "atoms_with_no_defect": "In36 Ga18 Zn18 O99", "side_Å": 12.94, "film's_density_g/cm³": 6.1}, "charge": "+2", "metals_about_the_vacant_site_in_the_perfect_film": "InGa2Zn", "atoms_within_4_Å_of_the_defect_or_described_below,_by_their_numbers_in_this_cell,_xyz_in_Å": "the vacant site: 0.00 0.00 0.00; O 137: 0.26 0.62 1.40; In 7: 0.62 0.08 -1.79; O 125: -0.81 1.54 -1.16; Ga 39: -0.79 1.92 0.64; Zn 59: -1.74 -1.41 0.18; Ga 40: 1.98 0.01 1.17; O 111: 2.37 0.59 -0.56; O 89: -0.27 -2.50 -0.60; Zn 55: -0.52 -0.51 2.82; O 110: -1.13 -2.05 1.83; O 142: 1.93 -1.81 1.42; O 152: -2.52 1.44 1.02; Ga 53: 0.47 -2.98 1.10; O 87: -3.14 -0.72 -0.85; O 117: -0.73 -0.86 -3.18; O 74: 2.02 -1.49 -2.36; O 148: 0.74 1.63 -3.27; Ga 42: -0.55 2.83 -2.53; O 134: -0.65 3.69 1.01; O 119: 2.88 0.45 2.71", "O": "atom 125", "is": "the most changed O within 4 Å", "neighbours_(and_how_many_O_each_metal_has)": "Ga at 1.84 Å (4 O), Ga at 1.90 Å (4 O), In at 2.14 Å (5 O)", "from_the_defect_Å": 2.1, "in_the_perfect_film": "Ga at 1.83 Å (4 O), Ga at 1.95 Å (5 O), In at 2.16 Å (6 O)", "moved_from_there_Å": 0.79, "initial-state_shift_in_r²SCAN_eV": 0.53, "of_which_the_change_from_the_perfect_film_eV": 0.71, "absorption_in_the_perfect_film": {"cross-section_in_Mb_at_every_0.5_eV_from_528_eV": {"r²SCAN, whole hole": "0.00 0.00 0.00 0.00 0.00 0.01 0.03 0.09 0.25 0.49 0.71 0.83 0.83 0.81 0.72 0.63 0.64 0.67 0.65 0.62 0.63 0.71 0.83 0.93 0.93 0.84 0.71 0.57 0.49 0.46 0.45 0.41 0.35 0.32 0.31 0.33 0.35 0.34 0.32 0.31 0.31", "r²SCAN, half a hole": "0.00 0.00 0.00 0.00 0.01 0.03 0.07 0.14 0.26 0.44 0.65 0.78 0.87 0.86 0.75 0.67 0.70 0.72 0.70 0.69 0.70 0.75 0.88 1.04 1.09 1.03 0.93 0.79 0.68 0.67 0.65 0.54 0.44 0.40 0.41 0.42 0.41 0.39 0.36 0.35 0.35", "LAK, whole hole": "0.00 0.00 0.00 0.00 0.00 0.01 0.03 0.10 0.27 0.50 0.71 0.80 0.79 0.75 0.70 0.65 0.65 0.67 0.62 0.58 0.59 0.66 0.78 0.88 0.89 0.81 0.69 0.57 0.48 0.45 0.45 0.42 0.36 0.32 0.31 0.32 0.34 0.33 0.32 0.31 0.30"}, "peaks_in_eV_(and_Mb)": {"r²SCAN, whole hole": "533.8 (0.84), 536.5 (0.67), 539.7 (0.95), 546.1 (0.35)", "r²SCAN, half a hole": "534.2 (0.88), 539.9 (1.09)", "LAK, whole hole": "533.6 (0.80), 539.7 (0.90), 546.0 (0.35)"}, "edge_eV": {"r²SCAN, whole hole": 532.0, "r²SCAN, half a hole": 531.96, "LAK, whole hole": 531.96}, "mean_energy_eV": {"r²SCAN, whole hole": 538.84, "r²SCAN, half a hole": 539.16, "LAK, whole hole": 538.84}}, "absorption_with_the_defect": {"cross-section_in_Mb_at_every_0.5_eV_from_528_eV": {"r²SCAN, whole hole": "0.00 0.00 0.00 0.00 0.00 0.02 0.08 0.18 0.33 0.50 0.53 0.57 0.72 0.81 0.79 0.71 0.60 0.61 0.81 0.91 0.83 0.88 1.03 0.96 0.77 0.59 0.47 0.40 0.41 0.44 0.43 0.39 0.36 0.34 0.33 0.33 0.33 0.33 0.33 0.30 0.29", "r²SCAN, half a hole": "0.00 0.00 0.00 0.00 0.01 0.04 0.11 0.24 0.44 0.54 0.48 0.48 0.60 0.73 0.81 0.76 0.65 0.72 0.84 0.84 0.84 1.01 1.22 1.23 1.10 0.87 0.65 0.57 0.58 0.57 0.53 0.50 0.46 0.41 0.41 0.41 0.40 0.39 0.37 0.34 0.34", "LAK, whole hole": "0.00 0.00 0.00 0.00 0.00 0.02 0.10 0.19 0.35 0.51 0.52 0.57 0.71 0.78 0.75 0.68 0.59 0.60 0.78 0.87 0.78 0.81 0.95 0.93 0.76 0.59 0.47 0.41 0.41 0.43 0.43 0.39 0.36 0.34 0.33 0.33 0.32 0.32 0.32 0.30 0.29"}, "peaks_in_eV_(and_Mb)": {"r²SCAN, whole hole": "534.6 (0.82), 537.4 (0.91), 539.1 (1.04), 542.6 (0.44)", "r²SCAN, half a hole": "532.4 (0.54), 535.0 (0.81), 539.3 (1.25)", "LAK, whole hole": "534.5 (0.78), 537.4 (0.87), 539.2 (0.97), 542.7 (0.44)"}, "edge_eV": {"r²SCAN, whole hole": 531.78, "r²SCAN, half a hole": 531.53, "LAK, whole hole": 531.72}, "mean_energy_eV": {"r²SCAN, whole hole": 538.74, "r²SCAN, half a hole": 539.06, "LAK, whole hole": 538.73}}, "change_from_the_perfect_film_eV": {"edge": {"r²SCAN, whole hole": -0.22, "r²SCAN, half a hole": -0.43, "LAK, whole hole": -0.24}, "mean energy": {"r²SCAN, whole hole": -0.1, "r²SCAN, half a hole": -0.1, "LAK, whole hole": -0.12}}, "run_times": ["r²SCAN ground state, with core levels and field gradients, in VASP, 2 runs (170 to 171 atoms): 557 to 1,074 s each on 16 vCPUs (Intel Xeon).", "r²SCAN single point with a core hole, and its absorption at that density, in VASP, 2 runs (170 to 171 atoms): 2,667 to 2,888 s each on 16 vCPUs (AMD EPYC).", "r²SCAN single point with half a core hole, and its absorption at that density, in VASP, 2 runs (170 to 171 atoms): 1,940 to 2,510 s each on 16 vCPUs (AMD EPYC).", "LAK single point with a core hole, and its absorption at that density, in VASP, 2 runs (170 to 171 atoms): 1,674 to 1,994 s each on 16 vCPUs (AMD EPYC).", "LAK ground state, with core levels and field gradients, in VASP, 2 runs (170 to 171 atoms): 758 to 1,004 s each on 16 vCPUs (AMD EPYC)."]}